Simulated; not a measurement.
{"material": "amorphous SiO₂/largely crystalline HfO₂ with an oxide layer of 75% Li and 25% Ba", "family": "dipole layers between amorphous silica and largely crystalline hafnia", "design": {"dopant": "Li", "codopant": "Ba", "share": 25}, "added_cations_1e14_per_cm2": {"Ba": 1.81, "Li": 5.44}, "method": "Learned potentials made this structure. NEP89 quenched the two films, and PET-MAD relaxed them, and then, with every mass set to 25 u, melted the middle of the stack at 5000 K, held it at 3200 K for 4.5 ps, cooled it to 1400 K in 9 ps and then to 100 K, and relaxed it. r²SCAN at 500 eV (PAW, Γ point, dipole correction) then relaxed it for up to 12 steps, towards 0.12 eV/Å. Atoms tagged 0 stayed where the potentials put them, and those tagged 2 moved as one body. The undoped stacks' and crystalline oxides' values were calculated beforehand in the DFT code, with the same PAW files. A threshold shift is the vacuum step of a blank, which is the same stack with a layer of HfO₂, less this stack's.", "check_against_measurements": "This method missed its check: for six elements, differences between mean shifts were 0.32 V off, where 0.25 was allowed and predicting no change gives 0.44. That supports a large change's direction, and not its size. The other quantities are unchecked. No measured shift was compared for Ba. No measured shift was compared for Li.", "limits": "There is no silicon channel, gate metal or fixed charge, and the layer was put at the interface by hand. The potentials have no explicit long-range electrostatics. PET-MAD's energies favour large dipoles more than r²SCAN's do, so it probably exaggerates differences between layers. The slab's free faces can set its gap. The melt's height is fixed by an assumed volume for each oxide, which the added thickness mostly repeats.", "note": "This is one small glass. Its step scatters from glass to glass by 0.6 to 1.2 V, depending on the layer, so only the mean of many is a prediction. A state's shares are as the DFT code divides it among the atoms, and another division would give other shares.", "zero_of_the_shifts": "The blank only adds HfO₂ to HfO₂, which should shift nothing, yet its vacuum step lies 0.26 ± 0.05 V from that of the stack with no layer, for an unknown cause. So the zero of these shifts is unsure by about that much, and those from the blank were mostly more negative than the measured ones.", "threshold_shift_of_all_cells_V": {"mean": -1.077, "standard_error": 0.077, "cells": 126, "mean_from_the_stack_with_no_layer": -0.805}, "r2SCAN": {"vacuum_step_hafnia_less_silica_eV": 0.33, "slab_gap_eV": 3.636, "highest_filled_state_shares": {"O": 0.93, "Si": 0.0, "Hf": 0.04, "Li": 0.01, "Ba": 0.02}, "lowest_empty_state_shares": {"O": 0.59, "Si": 0.4, "Hf": 0.0, "Li": 0.01, "Ba": 0.0}, "threshold_shift_V": -1.596, "largest_force_left_eV_per_angstrom": 0.077, "dopants": {"Ba": {"effective_coordination_number": 5.35, "oxygen_bond_angstrom": 2.727, "share_of_its_oxygens_on_Si": 0.5, "share_of_its_oxygens_on_Hf": 0.6}, "Li": {"effective_coordination_number": 3.04, "oxygen_bond_angstrom": 1.904, "share_of_its_oxygens_on_Si": 0.67, "share_of_its_oxygens_on_Hf": 0.4}}, "Si_O_Si_bridges": 44, "oxygens_on_one_Si": 8, "O_O_bonds": 0}, "structure_from_the_learned_potentials": {"cell_angstrom": [10.5, 10.5, 28.0], "elements": "O O Si O O O O O O Si Si O Si Si Si O O O Si O O O Si O O O Si Si O O Si O O O Si O Si O O Si O O O O O Si O Si O Si Si O O Si Si Si O O O O O Si O O O O Si Si O O O O Hf O O Hf Hf O O Hf O O O Hf O O O O O O O O O Hf O O O Hf Hf O O Hf O Hf O O Hf O Hf O Hf O O O Hf O Hf Hf O O O O O Hf Hf O Hf Hf Hf Hf O O O O O O Hf O O O O Hf O O Li O Li O Ba Li Li O O Li Ba Li O", "tags": "0111101110000010111110111110000101101110001000100110001101101110110101012112212111112221121122221122211112222121211112222211211211111122112222221111111111111", "positions_angstrom": [[4.499, 5.243, 8.186], [1.865, 2.854, 10.023], [6.315, 3.21, 11.474], [2.565, 8.401, 12.287], [1.568, 6.434, 13.876], [5.368, 9.921, 8.016], [6.007, 1.82, 12.34], [8.703, 0.527, 10.071], [1.364, 4.346, 12.253], [0.792, 3.009, 8.837], [7.914, 2.068, 6.562], [8.447, 5.785, 8.696], [2.76, 0.124, 5.822], [0.438, 2.083, 6.052], [8.93, 6.681, 10.0], [2.792, 8.955, 5.409], [3.576, 2.91, 12.163], [10.436, 6.417, 10.355], [1.137, 4.801, 13.86], [6.324, 7.293, 12.796], [10.05, 4.972, 13.993], [0.823, 3.657, 5.667], [2.98, 9.672, 11.368], [5.853, 0.938, 10.007], [5.819, 8.779, 15.051], [7.857, 2.931, 11.063], [0.334, 0.364, 12.383], [3.788, 9.513, 8.21], [1.086, 4.467, 8.118], [6.609, 2.054, 5.557], [2.963, 7.455, 6.24], [7.086, 9.929, 11.759], [4.731, 3.863, 5.932], [8.478, 8.298, 10.03], [4.684, 5.021, 9.781], [4.02, 1.155, 5.404], [2.531, 3.684, 11.302], [1.971, 3.924, 14.935], [4.389, 10.29, 12.006], [8.201, 5.135, 7.239], [9.337, 1.757, 5.809], [6.716, 5.608, 6.67], [10.081, 1.743, 11.87], [8.079, 3.522, 7.267], [2.84, 0.066, 7.441], [6.01, 0.874, 8.432], [5.543, 6.217, 10.477], [5.057, 2.26, 6.09], [9.622, 5.495, 6.469], [9.108, 2.019, 10.61], [5.804, 0.405, 11.52], [3.342, 8.028, 7.717], [1.396, 0.926, 5.362], [5.08, 5.308, 6.657], [2.583, 7.702, 13.801], [6.539, 6.095, 11.773], [7.493, 1.018, 7.753], [1.728, 0.196, 11.501], [5.483, 3.635, 10.136], [1.676, 6.366, 6.256], [3.185, 4.991, 10.439], [5.597, 7.357, 14.313], [9.831, 2.948, 9.516], [4.261, 6.503, 5.859], [3.368, 9.454, 9.802], [8.078, 6.042, 11.272], [0.707, 5.04, 6.606], [8.521, 9.648, 10.94], [0.707, 1.94, 7.634], [0.622, 0.477, 13.918], [5.08, 1.998, 7.703], [6.1, 6.026, 15.022], [9.165, 4.663, 21.099], [7.516, 4.878, 17.023], [7.443, 10.219, 16.908], [3.914, 2.076, 22.204], [7.414, 2.077, 22.206], [4.04, 7.088, 13.937], [5.663, 6.025, 22.579], [2.373, 9.022, 17.078], [2.238, 10.174, 18.899], [5.647, 7.459, 18.772], [7.358, 7.648, 17.018], [9.043, 8.878, 17.194], [0.41, 8.799, 20.823], [9.166, 3.221, 22.628], [3.913, 8.799, 20.82], [3.696, 2.427, 16.817], [9.202, 2.201, 18.863], [3.918, 6.077, 20.621], [7.703, 2.358, 16.837], [0.31, 5.018, 16.981], [7.408, 8.798, 20.821], [9.158, 9.911, 21.106], [7.412, 6.079, 20.621], [9.159, 0.777, 22.579], [3.927, 4.903, 16.985], [0.409, 6.198, 18.577], [5.661, 9.915, 21.109], [7.418, 3.548, 20.813], [2.163, 3.218, 22.622], [0.435, 1.012, 18.466], [5.683, 2.215, 18.44], [5.638, 3.629, 16.933], [9.149, 4.9, 19.024], [0.414, 6.079, 20.619], [5.666, 4.665, 21.098], [5.662, 0.78, 22.585], [0.41, 7.322, 22.209], [0.46, 9.992, 16.998], [3.912, 7.323, 22.209], [5.695, 10.195, 18.908], [9.158, 8.467, 22.633], [5.669, 4.956, 18.925], [9.213, 3.609, 17.419], [2.164, 4.929, 18.924], [7.34, 6.257, 18.532], [0.412, 2.076, 22.203], [2.161, 6.023, 22.575], [3.916, 3.547, 20.811], [2.162, 0.776, 22.576], [0.41, 0.828, 20.62], [0.36, 2.432, 16.918], [7.444, 1.062, 18.485], [7.408, 7.323, 22.21], [9.647, 8.162, 15.511], [2.11, 3.693, 17.145], [2.161, 9.91, 21.104], [5.68, 8.868, 17.209], [3.955, 6.278, 18.44], [3.991, 7.728, 16.965], [9.147, 10.192, 18.941], [2.119, 2.218, 18.706], [1.924, 7.45, 18.272], [3.92, 0.828, 20.622], [2.162, 8.466, 22.632], [3.892, 1.134, 18.449], [3.971, 10.29, 16.898], [7.409, 0.829, 20.622], [0.414, 3.548, 20.809], [5.659, 8.47, 22.638], [2.166, 4.662, 21.098], [9.162, 6.025, 22.577], [5.664, 3.223, 22.624], [9.892, 5.318, 12.058], [2.165, 8.731, 14.989], [10.34, 6.667, 14.823], [9.754, 9.646, 12.0], [3.236, 1.604, 14.335], [7.739, 6.278, 15.685], [1.546, 5.958, 9.74], [9.308, 7.406, 18.543], [5.693, 2.954, 15.106], [5.47, 4.521, 14.169], [7.475, 1.104, 14.677], [0.376, 9.522, 15.001], [6.275, 4.564, 12.41]]}, "structure_after_r2SCAN": {"cell_angstrom": [10.5, 10.5, 28.0], "elements": "O O Si O O O O O O Si Si O Si Si Si O O O Si O O O Si O O O Si Si O O Si O O O Si O Si O O Si O O O O O Si O Si O Si Si O O Si Si Si O O O O O Si O O O O Si Si O O O O Hf O O Hf Hf O O Hf O O O Hf O O O O O O O O O Hf O O O Hf Hf O O Hf O Hf O O Hf O Hf O Hf O O O Hf O Hf Hf O O O O O Hf Hf O Hf Hf Hf Hf O O O O O O Hf O O O O Hf O O Li O Li O Ba Li Li O O Li Ba Li O", "tags": "0111101110000010111110111110000101101110001000100110001101101110110101012112212111112221121122221122211112222121211112222211211211111122112222221111111111111", "positions_angstrom": [[4.499, 5.243, 8.186], [1.919, 2.813, 9.959], [6.325, 3.125, 11.465], [2.677, 8.285, 12.187], [1.843, 6.315, 13.803], [5.368, 9.921, 8.016], [6.064, 1.734, 12.354], [8.825, 0.457, 10.018], [1.515, 4.231, 12.203], [0.792, 3.009, 8.837], [7.914, 2.068, 6.562], [8.447, 5.785, 8.696], [2.76, 0.124, 5.822], [0.438, 2.083, 6.052], [9.03, 6.602, 10.003], [2.792, 8.955, 5.409], [3.746, 2.789, 12.0], [10.544, 6.323, 10.308], [1.383, 4.689, 13.821], [6.543, 7.295, 12.632], [10.296, 4.864, 13.974], [0.823, 3.657, 5.667], [3.064, 9.615, 11.358], [5.898, 0.903, 10.008], [6.129, 8.77, 14.885], [7.873, 2.804, 11.063], [0.432, 0.341, 12.379], [3.788, 9.513, 8.21], [1.086, 4.467, 8.118], [6.609, 2.054, 5.557], [2.963, 7.455, 6.24], [7.201, 9.896, 11.711], [4.731, 3.863, 5.932], [8.59, 8.218, 10.057], [4.783, 4.969, 9.758], [4.02, 1.155, 5.404], [2.654, 3.591, 11.228], [2.303, 3.801, 14.804], [4.493, 10.184, 11.987], [8.201, 5.135, 7.239], [9.337, 1.757, 5.809], [6.716, 5.608, 6.67], [10.149, 1.7, 11.847], [8.079, 3.522, 7.267], [2.84, 0.066, 7.441], [6.01, 0.874, 8.432], [5.676, 6.159, 10.407], [5.057, 2.26, 6.09], [9.622, 5.495, 6.469], [9.155, 1.954, 10.598], [5.893, 0.336, 11.513], [3.342, 8.028, 7.717], [1.396, 0.926, 5.362], [5.08, 5.308, 6.657], [2.832, 7.6, 13.699], [6.671, 6.014, 11.704], [7.493, 1.018, 7.753], [1.833, 0.154, 11.521], [5.584, 3.577, 10.07], [1.676, 6.366, 6.256], [3.294, 4.933, 10.426], [5.875, 7.349, 14.17], [9.847, 2.946, 9.534], [4.261, 6.503, 5.859], [3.397, 9.448, 9.785], [8.22, 5.884, 11.247], [0.707, 5.04, 6.606], [8.637, 9.594, 10.921], [0.707, 1.94, 7.634], [0.709, 0.489, 13.908], [5.08, 1.998, 7.703], [6.415, 6.033, 14.865], [9.584, 4.531, 20.926], [7.933, 4.796, 16.832], [7.831, 10.135, 16.727], [4.332, 1.944, 22.032], [7.832, 1.945, 22.034], [4.315, 7.05, 13.785], [6.081, 5.894, 22.407], [2.769, 8.909, 16.95], [2.651, 10.046, 18.739], [6.047, 7.329, 18.596], [7.744, 7.554, 16.847], [9.415, 8.786, 17.004], [0.828, 8.668, 20.65], [9.585, 3.089, 22.456], [4.332, 8.667, 20.647], [4.113, 2.323, 16.69], [9.606, 2.086, 18.688], [4.336, 5.945, 20.448], [8.066, 2.276, 16.7], [0.734, 4.893, 16.829], [7.826, 8.666, 20.649], [9.576, 9.78, 20.933], [7.83, 5.947, 20.448], [9.577, 0.645, 22.406], [4.332, 4.799, 16.805], [0.817, 6.078, 18.418], [6.08, 9.783, 20.936], [7.836, 3.417, 20.64], [2.581, 3.086, 22.45], [0.827, 0.89, 18.309], [6.083, 2.079, 18.316], [6.049, 3.497, 16.826], [9.562, 4.78, 18.848], [0.832, 5.948, 20.447], [6.084, 4.533, 20.925], [6.081, 0.648, 22.413], [0.829, 7.19, 22.036], [0.86, 9.867, 16.856], [4.33, 7.191, 22.036], [6.1, 10.063, 18.737], [9.576, 8.335, 22.461], [6.089, 4.825, 18.733], [9.619, 3.5, 17.251], [2.581, 4.805, 18.76], [7.754, 6.147, 18.352], [0.83, 1.944, 22.03], [2.58, 5.891, 22.403], [4.334, 3.415, 20.638], [2.58, 0.645, 22.403], [0.828, 0.696, 20.447], [0.77, 2.304, 16.765], [7.848, 0.946, 18.328], [7.827, 7.191, 22.037], [9.955, 8.158, 15.269], [2.513, 3.573, 17.033], [2.58, 9.778, 20.931], [6.069, 8.763, 17.054], [4.356, 6.16, 18.263], [4.381, 7.624, 16.797], [9.543, 10.069, 18.763], [2.517, 2.095, 18.561], [2.337, 7.32, 18.117], [4.338, 0.696, 20.449], [2.58, 8.334, 22.459], [4.293, 1.008, 18.304], [4.348, 10.19, 16.73], [7.828, 0.697, 20.45], [0.832, 3.416, 20.636], [6.077, 8.338, 22.465], [2.584, 4.53, 20.925], [9.58, 5.893, 22.405], [6.083, 3.091, 22.451], [10.073, 5.154, 12.02], [2.465, 8.664, 14.861], [10.585, 6.651, 14.594], [9.865, 9.618, 11.984], [3.57, 1.493, 14.265], [8.07, 6.186, 15.505], [1.703, 5.966, 9.773], [9.732, 7.282, 18.309], [6.064, 2.902, 14.961], [5.664, 4.522, 14.172], [7.875, 1.053, 14.518], [0.733, 9.48, 14.924], [6.314, 4.511, 12.353]]}, "run_times": ["melt and quench of 2 cells with the learned potential PET-MAD, 64 runs (157 atoms): 1,957 to 4,808 s each on 4 vCPUs (AMD EPYC, Intel Xeon).", "r²SCAN relaxation, 126 runs (157 atoms): 85 to 944 s each on 16 vCPUs (AMD EPYC, Intel Xeon).", "HSE06 single point, 4 runs (157 atoms): 383 to 562 s each on 16 vCPUs (AMD EPYC)."]}